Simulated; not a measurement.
{"formula": "Y6CN2", "space_group": "C2/m", "property": "vacancy", "of": {"defect": "C vacancy", "charge": 0}, "method": {"name": "r²SCAN+rVV10 supercell, relaxed in a fixed cell", "program": "dft", "known_error": "In 25 pure metals the vacancy's energy was 0.3 eV from the measured one on average and up to 1.1 eV off; no alloy or metallic compound was checked, and of magnetic compounds only two oxides, whose O vacancies were 0.3 and 0.9 eV too high."}, "notes": ["It is in an antiferromagnetic supercell of 54 atoms that repeats every 10.6 Å.", "In the compound the chemical potential of C is at most its element's, and wherever it is lower, the vacancy costs less by as much."], "caution": "The crystal's structure or ground state is in some doubt; see the notes after the results.", "values": {"formation_energy_with_its_atom_put_in_its_element_eV": 1.69, "the_same_with_no_atom_moved_eV": 1.85, "element_as": "graphite (space group P6_3/mmc)", "change_of_net_moment_muB": 1.2}, "structure": {"cell": {"a": 13.415, "b": 3.548, "c": 8.554, "beta": 106.98}, "sites": [["Y", "4i", 0.0372, 0, 0.2995], ["Y", "4i", 0.2966, 0, 0.3711], ["Y", "4i", 0.368, 0, 0.9626], ["C", "2a", 0, 0, 0], ["N", "4i", 0.3315, 0, 0.6621]], "relaxed_in": "r²SCAN+rVV10", "starting_structure": "a calculated one from the Alexandria database"}, "ground_state": {"method": "r²SCAN+rVV10", "program": "dft", "energy_above_hull_meV_per_atom": 40, "magnetic_order": "antiferromagnetic"}, "notes_on_the_results": {"notes": ["Relaxing moves the nearest atoms: 6 Y by 0.07 Å outwards on average.", "A learned potential (PET-OMat) gave DFT its first guess, and found no other low minimum by pushing the atoms around this vacancy.", "The remaining notes are on the crystal's structure and ground state.", "Only some starts reach its moments, and DFT often gives such a metal moments that the real one lacks, so this one's may not be real."]}, "run_times": {"this_property": ["The learned potential PET-OMat, relaxations of a supercell with a vacancy (53 atoms, 1 defect position): 21 s on 16 vCPUs (Intel Xeon).", "r²SCAN+rVV10 relaxation in a fixed cell, 2 runs (16 k-points, spin-polarised, 4 steps): 56 s (53 atoms) and 80 s (54 atoms) on 16 vCPUs (Intel Xeon).", "r²SCAN+rVV10 single point, 4 runs (spin-polarised): from 14 s (18 atoms, 48 k-points) to 8.3 min (53 atoms, 144 k-points) on 16 vCPUs (Intel Xeon), summing to 10 min.", "Together these used 3.4 vCPU-hours.", "Its runs, timed or not, include those on the perfect crystal, but not any shared ones behind its element's energy."]}}